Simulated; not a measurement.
{"formula": "Cs4U3NpS12", "space_group": "Im-3m", "property": "effective masses", "method": {"name": "r²SCAN+rVV10 without spin–orbit coupling or phonons, as the bare bands' conductivity masses, averaged over each edge's carriers at 300 K", "program": "The DFT code and BoltzTraP2 26.3.1", "known_error": "We have no test on magnets or on bands as narrow as its electrons', whose masses depend strongly on the functional, and whose real carriers often hop as small polarons."}, "notes": ["The distance to the next band is the least at one k-point, among the states within 0.1 eV of the edge.", "The masses are averaged over magnetic domains.", "A density-of-states mass is that of one band with both spins which would hold as many carriers.", "Spin–orbit coupling splits a degenerate valence top, and in our tests on nine cubic crystals made the holes' density-of-states mass 1.8 times lighter.", "The moments are held in their order, which a real crystal may have lost at 300 K. Another order, even of nearly the same energy, can halve or double a heavy mass.", "Values are capped at 50 mₑ. A heavier mass is only rough, and the interpolation's noise can make it far too light.", "The calculated cell is nearly 4 copies of a smaller one. That folds the bands, so the next band can be the same one, brought from another wavevector.", "In reality an actinide's 5f bands are much changed by spin–orbit coupling and by correlation, which are left out, so the figures for any edge that is made of them are only a rough guide.", "The remaining notes are on the crystal's structure and ground state.", "A partly filled 5f shell has several states in r²SCAN, and a calculation can end in one that is up to 0.1 eV per atom above the lowest, with another gap and another ranking of the magnetic orders.", "The ground state's moments on uranium and neptunium are the spins alone, without the orbital moments that spin–orbit coupling brings. The real moments on uranium and neptunium, and their order, may be quite different, or they may vanish.", "r²SCAN puts the filled 5f levels of uranium and neptunium too high and the empty ones too low, so the real gap may be much wider than r²SCAN's.", "The ground state's two gaps alone don't show whether spin–orbit coupling has inverted the bands.", "With spin–orbit coupling a gap in r²SCAN+rVV10 is usually too narrow, unless the bands are inverted, so it needn't be nearer the real one than the gap without.", "r²SCAN+rVV10 can choose the wrong magnetic order, or give one to a crystal that really has none."], "caution": "Some of these results are doubtful; see the notes after them.", "structure": {"cell": {"a": 10.444}, "sites": [["Cs", "8c", 0.25, 0.25, 0.25], ["U", "6b", 0, 0.5, 0.5], ["Np", "2a", 0, 0, 0], ["S", "12d", 0.25, 0, 0.5], ["S", "12e", 0.2555, 0, 0]], "relaxed_in": "r²SCAN+rVV10", "starting_structure": "a calculated one from the Alexandria database"}, "values": {"electron_mass_mₑ": "over 50", "electron_density_of_states_mass_mₑ": 15, "effective_density_of_conduction_states_at_300_K_per_cm3": 1.4e+21, "distance_to_the_next_conduction_band_of_its_spin_eV": 0.0, "distance_to_the_conduction_bottom_of_the_other_spin_eV": 0.03, "hole_mass_mₑ": 0.95, "hole_density_of_states_mass_mₑ": 3.0, "effective_density_of_valence_states_at_300_K_per_cm3": 1.3e+20, "distance_to_the_next_valence_band_of_its_spin_eV": 0.0, "distance_to_the_valence_top_of_the_other_spin_eV": 0.02}, "ground_state": {"method": "r²SCAN+rVV10", "program": "dft", "energy_above_hull_meV_per_atom": 0, "magnetic_order": "ferrimagnetic", "kind_of_order_is_decided_in_this_method": false}, "notes_on_the_results": {"notes": ["Electrons: 200 mₑ in all directions. Their density-of-states mass, that of one band with both spins which would hold as many carriers as all their valleys do, is 14.6 mₑ. At the edge's own wavevector, the next band of its spin lies 0.20 eV higher. Among the states within 0.1 eV of the edge, that vertical distance falls to zero. The other spin's edge lies about 0.03 eV higher.", "Three bands of one spin meet at the valence top, to within 5 meV.", "The gap of these bands, 0.65 eV, is well under HSE06's, 1.33, so their edges may be other states than the real ones, or have other shapes.", "The remaining notes are on the crystal's structure and ground state.", "The magnetic order is undecided, since the lowest states are too close to rank with confidence.", "A distortion to a lower symmetry shifts atoms by up to 0.05 Å, which is averaged out in the structure that is given."]}, "run_times": {"this_property": ["r²SCAN+rVV10 single point with band energies, 6 runs (20 atoms, 4×4×4 k-mesh, spin-polarised): from 55 s (bands at 17 k-points) to 8.5 min (bands at 320 k-points) on 16 vCPUs, summing to 22 min.", "BoltzTraP2, band interpolation and Boltzmann transport (20 atoms, 25 bands, 590 irreducible k-points): 12 s on 4 vCPUs (AMD EPYC).", "Together these used 5.8 vCPU-hours."]}}